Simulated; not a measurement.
{"formula": "Cu2V7S12", "space_group": "P-1", "property": "Bader charges", "method": {"name": "r²SCAN, with Bader's analysis of the density", "program": "our DFT code", "known_error": "In our tests on over 100 crystals, our DFT code's and VASP's mean charges of an element differed by 0.01 e in the median, and by about 0.3 e at most, in perchlorates, where our DFT code's match a calculation with all the electrons."}, "notes": ["Sites are numbered by element in the order of the structure's list, and are given only where an element's atoms differ by 0.05 e or more.", "A Bader charge is not an oxidation state: in a salt it's usually smaller, and in an alloy it also counts how the atoms share the space.", "Our own script averages the atoms' charges, and gives any maximum of the density on a bond between two like atoms of a non-metal or metalloid to those atoms.", "Electrons between the atoms, as in an electride, count as an atom's unless the density has a maximum there.", "The remaining notes are on the crystal's structure and ground state.", "Without a U, r²SCAN can turn an insulating sulfide or selenide with moments into a metal, as r²SCAN did GaV₄S₈ in our tests, though most such metals had no gap in HSE06 either.", "r²SCAN can give a metal moments that are too large, or that the real one lacks, and can choose the wrong order.", "r²SCAN's large moments on V made several metals' volumes over 5% too large in our tests."], "values": {"mean_charges_e": {"Cu": 0.68, "V": 1.5, "S": -0.99}, "charges_of_unlike_sites_e": {"S1": -1.03, "S2": -0.94, "S3": -1.02, "S4": -1.03, "S5": -0.96, "S6": -0.94}, "mean_basin_volumes_Å3": {"Cu": 10.9, "V": 9.5, "S": 21.6}}, "structure": {"cell": {"a": 6.838, "b": 6.654, "c": 8.219, "alpha": 105, "beta": 88.14, "gamma": 105.5}, "sites": [["Cu", "2i", 0.3317, 0.3374, 0.3425], ["V", "1a", 0, 0, 0], ["V", "2i", 0.0671, 0.3592, 0.8339], ["V", "2i", 0.2735, 0.9794, 0.4956], ["V", "2i", 0.3982, 0.6886, 0.1775], ["S", "2i", 0.013, 0.0346, 0.3084], ["S", "2i", 0.1509, 0.604, 0.369], ["S", "2i", 0.1855, 0.7321, 0.9715], ["S", "2i", 0.3134, 0.296, 0.0171], ["S", "2i", 0.3474, 0.3684, 0.6451], ["S", "2i", 0.4831, 0.9334, 0.698]], "relaxed_in": "r²SCAN", "starting_structure": "a calculated one from the Alexandria database"}, "ground_state": {"method": "r²SCAN", "program": "our DFT code", "energy_above_hull_meV_per_atom": 45, "magnetic_order": "ferromagnetic"}, "run_times": {"this_property": ["Our DFT code, r²SCAN single point with Bader charges (21 atoms, 280 k-points, spin-polarised): 4.8 min on 16 vCPUs (Intel Xeon)."]}}